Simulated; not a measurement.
{"property": "energy of a planar fault", "host": "AlSb", "host_structure": "zinc-blende", "fault": "antiphase boundary on (1 1 0)", "series": ["The antiphase boundary on (1 1 0) in zinc-blende crystals", "Planar faults in zinc-blende AlSb"], "definition": "The energy is the excess over the perfect crystal, for each unit of the fault's area. The two elements change places across the boundary, so that as built like atoms bond, as many of each. As it relaxed, its two sides moved 0.2 Å sideways from the ideal structure's.", "method": "r²SCAN, with plane waves and PAW, in a periodic cell of 56 atoms with no vacuum, and two boundaries in its 61 Å. The learned potential PET-MAD relaxed 4 shaken starts, and 4 in cells doubled in the plane. r²SCAN relaxed the ideal structure, the potential's lowest and a shake of the best, with the atoms and the cell's third vector free. No atom was added or removed. The plane waves faded out smoothly about a cutoff of 300 eV, with Gaussian smearing of 0.01 eV, and energies are taken to zero width. It was relaxed on 6×5×1 k-points, and its energy is on 11×8×1. The DFT code's search for lower electronic states ran on each final structure, and included magnetic ones. HSE06, PBEsol and LDA repeated it as single points on r²SCAN's structures, at 300, 300 and 300 eV. The structures were scaled by 0.997 for PBEsol and 0.989 for LDA, which brings the pure host to that functional's own volume. HSE06 took the coarser mesh, and its energies add r²SCAN's change from that to the finer one. TASK gave band edges alone. There is no spin–orbit coupling, and no vibration or temperature. Neighbours are listed out to 3.26 Å, or to 1.22 times the nearest one's distance if that is more.", "known_errors": "Boundaries of this sort haven't been checked against measurements. Cells half as long again moved 14 faults' energies by 1.2 mJ/m² (0.5%) on average, and at most by 9 (2.5%). A search with about three times the starts changed none of 19 boundaries drawn at random.", "fault_energy_mJ_per_m2": {"r2SCAN": 444, "HSE06": 430, "PBEsol": 394, "LDA": 413}, "agreement": "The methods agree on the sign. They span 50, or 12% of their mean size.", "band_edges": {"about": "These are one-electron levels of the repeated cell, with no exciton. Each shift is from the perfect crystal's edge, aligned by the atoms' potentials midway between faults, and a narrowing over the gap means that the bands overlap. r²SCAN looked for the edges at the crystal's valleys and along lines of the plane's zone, and the other functionals took its best k-points, which are in the cell's first two reciprocal vectors. A share is a level's within 4 Å of a fault's middle, where 29% of the atoms lie. A level that the fault binds weakly or repels depends on the faults' spacing. A shift away from the gap comes from the repetition, and a lone fault has none. Against 12 measured falls of an exciton's energy at stacking faults, HSE06's narrowing had a median error of 23% (0.03 eV). It was within 15% for six of seven faults in 4H-SiC and 78% too large for the (4,1) fault, and 31 to 52% too small in GaN, ZnO and GaAs. Other boundaries' levels weren't checked. Cells half as long again moved five narrowings by 0.02 eV (14%) on average, and more than doubled 3C-SiC's, which is polar.", "HSE06": {"perfect_gap_eV": 1.768, "narrowing_eV": 0.354, "last_filled_level": {"shift_eV": 0.281, "share_near_a_fault": 0.55, "k_in_the_plane": [0.0, 0.0]}, "first_empty_level": {"shift_eV": -0.073, "share_near_a_fault": 0.45, "k_in_the_plane": [0.45, 0.0]}}, "r2SCAN": {"perfect_gap_eV": 1.503, "narrowing_eV": 0.371, "last_filled_level": {"shift_eV": 0.295, "share_near_a_fault": 0.56, "k_in_the_plane": [0.0, 0.0]}, "first_empty_level": {"shift_eV": -0.076, "share_near_a_fault": 0.46, "k_in_the_plane": [0.45, 0.0]}}, "TASK": {"perfect_gap_eV": 2.155, "narrowing_eV": 0.503, "last_filled_level": {"shift_eV": 0.394, "share_near_a_fault": 0.62, "k_in_the_plane": [0.0, 0.0]}, "first_empty_level": {"shift_eV": -0.11, "share_near_a_fault": 0.51, "k_in_the_plane": [0.45, 0.0]}}, "agreement_on_the_narrowing": "The methods agree on the sign. They span 0.149, or 36% of their mean size."}, "at_the_fault_r2SCAN": {"energy_for_each_cell_of_the_plane_meV": 748.1, "area_of_that_cell_ang2": 26.99, "on_the_coarser_mesh_mJ_per_m2": 444, "expansion_along_the_normal_ang": 0.06, "nearest_inequivalent_atoms": [{"element": "Sb", "height_ang": -5.48, "neighbours_ang": "2 Al at 2.674, 2 Al at 2.679"}, {"element": "Al", "height_ang": -3.31, "neighbours_ang": "2 Sb at 2.670, 1 Sb at 2.680, 1 Sb at 2.690"}, {"element": "Sb", "height_ang": -3.31, "neighbours_ang": "3 Al at 2.669, 1 Al at 2.687"}, {"element": "Sb", "height_ang": -1.2, "neighbours_ang": "3 Al at 2.692, 1 Sb at 2.838"}, {"element": "Al", "height_ang": -1.03, "neighbours_ang": "1 Al at 2.552, 1 Sb at 2.687, 2 Sb at 2.693"}]}, "starts_on_the_coarser_mesh_r2SCAN": [{"start": "the ideal structure", "atoms": 56, "energy_mJ_per_m2": 444, "sideways_move_from_the_ideal_ang": 0.21, "ended": "as the one given"}, {"start": "the potential's lowest", "atoms": 56, "energy_mJ_per_m2": 444, "sideways_move_from_the_ideal_ang": 0.22}, {"start": "a shake of the best", "atoms": 56, "energy_mJ_per_m2": 444, "sideways_move_from_the_ideal_ang": 0.22}], "perfect_crystal_r2SCAN": {"space_group": "F-43m (216)", "unstrained_cell_to_which_the_indices_refer": {"a_ang": 6.178, "b_ang": 6.178, "c_ang": 6.178, "alpha": 90.0, "beta": 90.0, "gamma": 90.0}, "bulk_modulus_at_fixed_shape_and_sites_GPa": 56, "unstrained_gap_eV": 1.5, "atoms": [{"element": "Al", "neighbours_ang": "4 Sb at 2.675", "bader_charge_e": 1.84}, {"element": "Sb", "neighbours_ang": "4 Al at 2.675", "bader_charge_e": -1.84}]}, "structure_r2SCAN": {"space_group": "Pnnm (58)", "cell_ang": [[4.368, 0.0, 0.0], [0.0, 6.178, 0.0], [0.0, 0.0, 61.278]], "atoms_ang": ["Al 2.184 3.196 1.030", "Sb 0.000 4.740 1.034", "Al 0.000 0.106 3.219", "Sb 2.184 1.651 3.213", "Al 2.184 3.194 5.397", "Sb 0.000 4.739 5.403", "Al 0.000 0.105 7.590", "Sb 2.184 1.649 7.579", "Al 2.184 3.193 9.762", "Sb 0.000 4.736 9.777", "Al 0.000 0.129 11.948", "Sb 2.184 1.664 11.949", "Al 2.184 3.077 14.234", "Sb 0.000 4.643 14.062", "Sb 0.000 -0.010 16.456", "Al 2.184 1.557 16.284", "Sb 2.184 2.970 18.570", "Al 0.000 4.505 18.570", "Sb 0.000 -0.103 20.742", "Al 2.184 1.441 20.757", "Sb 2.184 2.985 22.940", "Al 0.000 4.528 22.929", "Sb 0.000 -0.105 25.115", "Al 2.184 1.439 25.121", "Sb 2.184 2.983 27.306", "Al 0.000 4.527 27.300", "Sb 0.000 -0.107 29.485", "Al 2.184 1.438 29.489", "Sb 2.184 2.982 31.673", "Al 0.000 4.526 31.669", "Sb 0.000 -0.106 33.852", "Al 2.184 1.438 33.858", "Sb 2.184 2.984 36.043", "Al 0.000 4.528 36.036", "Sb 0.000 -0.104 38.218", "Al 2.184 1.439 38.229", "Sb 2.184 2.986 40.416", "Al 0.000 4.530 40.401", "Sb 0.000 -0.119 42.588", "Al 2.184 1.416 42.587", "Sb 2.184 3.079 44.702", "Al 0.000 4.645 44.873", "Al 0.000 -0.012 46.924", "Sb 2.184 1.554 47.095", "Al 2.184 3.218 49.210", "Sb 0.000 4.753 49.209", "Al 0.000 0.104 51.396", "Sb 2.184 1.647 51.381", "Al 2.184 3.194 53.568", "Sb 0.000 4.738 53.579", "Al 0.000 0.105 55.761", "Sb 2.184 1.650 55.754", "Al 2.184 3.195 57.939", "Sb 0.000 4.739 57.945", "Al 0.000 0.107 60.128", "Sb 2.184 1.651 60.124"]}, "run_times": ["r²SCAN relaxation of the perfect crystal, in the DFT code (2 atoms): 8 s on 8 vCPUs (AMD EPYC).", "a search of a boundary's structures on the learned potential PET-MAD (56 atoms): 66 s on 16 vCPUs (AMD EPYC).", "r²SCAN relaxation of a fault, with single points of it and of the perfect crystal, in the DFT code (56 atoms): 586 s on 16 vCPUs (Intel Xeon).", "HSE06 single points on r²SCAN's structures, in the DFT code (56 atoms): 446 s on 16 vCPUs (AMD EPYC).", "PBEsol search for the perfect crystal's volume, in the DFT code (2 atoms): 4 s on 8 vCPUs (AMD EPYC).", "PBEsol single points on r²SCAN's structures, in the DFT code (56 atoms): 277 s on 16 vCPUs (Intel Xeon).", "LDA search for the perfect crystal's volume, in the DFT code (2 atoms): 4 s on 8 vCPUs (AMD EPYC).", "LDA single points on r²SCAN's structures, in the DFT code (56 atoms): 71 s on 16 vCPUs (AMD EPYC).", "TASK single points on r²SCAN's structures, in the DFT code (56 atoms): 604 s on 16 vCPUs (AMD EPYC 9755)."]}